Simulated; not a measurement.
{"material": "amorphous Ga₂Si₂O₇ on monolayer WSe₂", "family": "amorphous insulators on monolayer channels", "design": {"channel": "WSe2", "host": "Ga", "guest": "Si", "share": 0.5, "nitrogen": 0}, "what": "one periodic stack of amorphous Ga₂Si₂O₇ and monolayer WSe₂, with two interfaces", "formula": "Ga26W12H8O95Se24Si26", "method": "A stack is periodic, with one perfect trigonal prismatic sheet of 12 formula units between the two faces of a film of the insulator. The film was melted and quenched alone by the learned potential PET-MAD, with every mass set to 25 u, and four hydrogens on each face, which extra anions balance (two H₂O in an oxide). Restraints kept it within 21 Å, the anions apart, and each hydrogen on an anion near its face. That potential, with D3's dispersion, laid the sheet on the film and set the stack's height. Then r²SCAN+rVV10 relaxed its atoms for up to about eight steps at Γ, and r²SCAN at one other k-point lined up the sheet and the film's middle by the potentials at their atoms. The insulator's edges are medians over 6 cells of the glass alone, which PET-MAD quenched and r²SCAN relaxed. They are from PBE0 with 1/ε∞ of exact exchange, in one snapshot of PET-MAD's zero-point and 300 K vibrations. The sheet is cut from the 2H crystal, as r²SCAN+rVV10 relaxes that. Its edges are the free sheet's in HSE06, each moved as spin–orbit coupling moves r²SCAN's. The code is our DFT code, but for the crystal, the spin–orbit shifts and the glass's ε∞, which are VASP's.", "check_against_measurements": {"summary": "This method failed its check, against 20 barriers for holes by photoemission on MoS₂ and WS₂ of one or more layers. A change of insulator was 1.31 eV off (root mean square), where 0.5 was allowed and predicting no change gives 1.28. The values were 1.0 eV off, and the worst, one each of TiO₂ and ZnO, 2.5 eV. Three changes of channel on silica were 0.95 eV off, against 0.57. Six conduction edges by internal photoemission were from 0.4 eV too low to 1.4 eV too high. These figures are from before hydrogen was tethered to the anions in the melt. The channel's gap, which the barrier for electrons subtracts, is unchecked, as are the density, the permittivity and the bonds.", "properties": {}}, "caveats": ["The barriers rest on the dipoles of the film's faces, which the potential and the assumed amount of hydrogen set, and the standard errors leave that out. The potential feels no long-range field, and nothing keeps a film unpolarised. So a stack's barriers are for the film's middle, between faces whose own can differ by 2 eV. An insulator that is grown on a sheet may meet it quite differently, and its screening of the sheet's gap isn't included.", "A stack has a gap if r²SCAN gives it over 0.3 eV at its one k-point. The others are averaged in, and the mean is unsound if they are the majority.", "By our own rule, a cell is partly crystallised if its cations' strongest Bragg peak is over half a perfect crystal's. Glassy ones have 0.15 to 0.4 of it, and some lie between.", "The hybrid's gaps of these glasses can miss those of real films by about 2 eV either way. Silica's is 9.9 eV against a measured 8.9 (Afanas'ev and Stesmans, 2000).", "The quick quench leaves defects in some films, such as molecules of water, or silicon with under four anions."], "against_photoemission": "This very pair wasn't compared. In the check's SiO₂ on multilayer WSe₂, the insulator's conduction edge over the channel's valence edge is 0.41 eV below one group's measured value. This design may miss by another amount.", "this_stack": {"electron_barrier_ev": 0.562, "hole_barrier_ev": 4.512, "r2scan_gap_at_one_k_point_ev": 2.141}, "mean_of_all_stacks": {"electron_barrier_ev": 0.275, "hole_barrier_ev": 4.8, "percent_with_a_gap": 100.0}, "partly_crystallised": false, "strongest_bragg_peak_of_the_cations": 0.179, "closest_pair_across_without_hydrogen": {"atoms": "Se–O", "angstrom": 2.89}, "hydrogens_on_no_anion": 0, "oxygens_with_two_or_more_hydrogens": 1, "silicons_with_under_four_anions": 0, "quench_ps": 14.7, "structure_from_learned_potential": {"lattice_angstrom": [[11.424, 0.0, 0.0], [-5.712, 9.894, 0.0], [0.0, 0.0, 28.576]], "sites_fractional": [["W", 0.1239, 0.6414, 0.0629], ["Se", 0.7901, 0.308, 0.005], ["Se", 0.7902, 0.3072, 0.1209], ["W", 0.2881, 0.9731, 0.0624], ["Se", 0.9571, 0.6411, 0.0046], ["Se", 0.9572, 0.6417, 0.1211], ["W", 0.1243, 0.1419, 0.0623], ["Se", 0.7903, 0.8079, 0.0044], ["Se", 0.7904, 0.8086, 0.1211], ["W", 0.2908, 0.4754, 0.0627], ["Se", 0.9568, 0.1416, 0.0044], ["Se", 0.9579, 0.142, 0.1202], ["W", 0.4562, 0.8069, 0.0627], ["Se", 0.124, 0.4752, 0.0044], ["Se", 0.1241, 0.4751, 0.1211], ["W", 0.4568, 0.31, 0.0626], ["Se", 0.1229, 0.9742, 0.0041], ["Se", 0.1232, 0.9752, 0.1208], ["W", 0.6238, 0.6415, 0.0629], ["Se", 0.2908, 0.3091, 0.0041], ["Se", 0.29, 0.3087, 0.1208], ["W", 0.7902, 0.9742, 0.0628], ["Se", 0.4577, 0.6414, 0.0043], ["Se", 0.4571, 0.6417, 0.1214], ["W", 0.6236, 0.1409, 0.0626], ["Se", 0.2903, 0.8073, 0.0045], ["Se", 0.2904, 0.8082, 0.1211], ["W", 0.7903, 0.4748, 0.063], ["Se", 0.4562, 0.1414, 0.005], ["Se", 0.4546, 0.1408, 0.1195], ["W", 0.9568, 0.8081, 0.0627], ["Se", 0.6245, 0.4755, 0.0045], ["Se", 0.6236, 0.475, 0.1212], ["W", 0.9578, 0.3091, 0.0627], ["Se", 0.6237, 0.9739, 0.0048], ["Se", 0.6223, 0.9736, 0.1204], ["O", 0.1958, 0.8162, 0.453], ["O", 0.6161, 0.2748, 0.6346], ["O", 0.3982, 0.2907, 0.3462], ["Ga", 0.1435, 0.3384, 0.2828], ["O", 0.7789, 0.0711, 0.2071], ["O", 0.0039, 0.8482, 0.5723], ["O", 0.8466, 0.1449, 0.5764], ["O", 0.3607, 0.1159, 0.4142], ["O", 0.7372, 0.9178, 0.44], ["O", 0.899, 0.3814, 0.8978], ["Ga", 0.5941, 0.16, 0.6986], ["Ga", 0.0183, 0.5291, 0.5712], ["O", 0.4239, 0.9739, 0.4932], ["O", 0.8405, 0.3803, 0.5692], ["Ga", 0.1881, 0.7705, 0.8563], ["O", 0.83, 0.0745, 0.2915], ["O", 0.0534, 0.6602, 0.6111], ["Si", 0.4662, 0.8266, 0.3707], ["Si", 0.8752, 0.7823, 0.5361], ["O", 0.9858, 0.0251, 0.2316], ["O", 0.0421, 0.3295, 0.6685], ["Ga", 0.8978, 0.2082, 0.7006], ["O", 0.6901, 0.5638, 0.7066], ["O", 0.4173, 0.7591, 0.4215], ["O", 0.3853, 0.0951, 0.2755], ["O", 0.9127, 0.7328, 0.4897], ["Ga", 0.2156, 0.1637, 0.5627], ["O", 0.4482, 0.4442, 0.7441], ["Si", 0.7279, 0.8459, 0.3905], ["O", 0.6551, 0.3152, 0.4807], ["Ga", 0.7499, 0.2298, 0.8839], ["O", 0.5362, 0.419, 0.5769], ["O", 0.9138, 0.7437, 0.7482], ["Si", 0.1711, 0.525, 0.8064], ["O", 0.3823, 0.939, 0.5863], ["O", 0.6032, 0.1254, 0.9174], ["Ga", 0.9338, 0.2287, 0.7941], ["Si", 0.051, 0.4806, 0.469], ["O", 0.6173, 0.1459, 0.5552], ["O", 0.2147, 0.631, 0.8495], ["Si", 0.0319, 0.7874, 0.62], ["O", 0.9501, 0.7367, 0.3869], ["Si", 0.7858, 0.624, 0.3826], ["O", 0.642, 0.0948, 0.7504], ["O", 0.8511, 0.5217, 0.792], ["O", 0.5632, 0.6648, 0.7924], ["O", 0.6389, 0.16, 0.2979], ["Ga", 0.759, 0.2728, 0.5124], ["Si", 0.4376, 0.6206, 0.651], ["Ga", 0.2712, 0.0015, 0.4626], ["O", 0.0947, 0.5701, 0.7674], ["O", 0.898, 0.7361, 0.6541], ["O", 0.9414, 0.3325, 0.4935], ["Ga", 0.3359, 0.7866, 0.47], ["Si", 0.8113, 0.0815, 0.4396], ["O", 0.4599, 0.6624, 0.7063], ["O", 0.402, 0.1825, 0.8752], ["O", 0.755, 0.6528, 0.5646], ["O", 0.5746, 0.3552, 0.2674], ["O", 0.2502, 0.5139, 0.2784], ["O", 0.0918, 0.1882, 0.5227], ["Si", 0.442, 0.5806, 0.7549], ["O", 0.2476, 0.107, 0.5068], ["Si", 0.1533, 0.3619, 0.6292], ["O", 0.1205, 0.0067, 0.3263], ["Si", 0.6002, 0.5826, 0.5797], ["Ga", 0.1848, 0.3811, 0.3974], ["O", 0.878, 0.9444, 0.3655], ["O", 0.5078, 0.3819, 0.4287], ["O", 0.9351, 0.1267, 0.7474], ["O", 0.2778, 0.9086, 0.894], ["Ga", 0.6489, 0.0378, 0.2512], ["O", 0.7302, 0.5494, 0.3342], ["O", 0.8815, 0.3297, 0.7503], ["O", 0.0434, 0.7617, 0.8292], ["O", 0.0739, 0.5841, 0.5119], ["O", 0.9099, 0.5438, 0.7026], ["O", 0.4212, 0.0501, 0.6886], ["O", 0.4627, 0.3545, 0.6649], ["Si", 0.3695, 0.5796, 0.3169], ["O", 0.746, 0.1685, 0.6664], ["Ga", 0.1133, 0.1326, 0.4642], ["O", 0.0916, 0.9767, 0.4373], ["O", 0.1033, 0.4187, 0.5828], ["Si", 0.8529, 0.6511, 0.7009], ["Si", 0.378, 0.261, 0.4034], ["O", 0.9723, 0.1497, 0.4345], ["Si", 0.9075, 0.1121, 0.24], ["O", 0.6478, 0.2417, 0.8276], ["Si", 0.498, 0.3038, 0.6166], ["O", 0.5912, 0.164, 0.217], ["Ga", 0.7559, 0.9943, 0.5384], ["Ga", 0.0077, 0.6947, 0.4484], ["Ga", 0.7422, 0.2307, 0.6071], ["O", 0.7462, 0.1011, 0.4874], ["O", 0.472, 0.9697, 0.3682], ["O", 0.6457, 0.2853, 0.3867], ["O", 0.6191, 0.855, 0.3585], ["O", 0.5949, 0.3211, 0.737], ["Ga", 0.2804, 0.1414, 0.3082], ["O", 0.161, 0.2336, 0.6102], ["Ga", 0.0026, 0.2683, 0.5444], ["O", 0.4997, 0.9798, 0.8296], ["O", 0.7672, 0.5251, 0.4255], ["Si", 0.4884, 0.9966, 0.5453], ["O", 0.1681, 0.4528, 0.4515], ["O", 0.5794, 0.454, 0.8318], ["Si", 0.9412, 0.4897, 0.7499], ["O", 0.2314, 0.239, 0.2667], ["O", 0.8302, 0.8943, 0.5285], ["Si", 0.4553, 0.731, 0.5584], ["O", 0.5676, 0.8989, 0.5491], ["O", 0.0692, 0.372, 0.825], ["O", 0.5086, 0.8746, 0.2436], ["Ga", 0.3309, 0.004, 0.6352], ["O", 0.1545, 0.9101, 0.6462], ["O", 0.3287, 0.4975, 0.3655], ["O", 0.3838, 0.7281, 0.3272], ["O", 0.5703, 0.6156, 0.6327], ["O", 0.7789, 0.1289, 0.8325], ["Si", 0.549, 0.4217, 0.7107], ["Si", 0.6325, 0.0966, 0.8048], ["Ga", 0.5575, 0.4586, 0.312], ["Ga", 0.9093, 0.12, 0.3492], ["O", 0.3613, 0.1675, 0.5992], ["Ga", 0.6197, 0.1315, 0.3634], ["O", 0.001, 0.5389, 0.4277], ["Si", 0.6239, 0.6142, 0.8344], ["Ga", 0.4507, 0.0337, 0.8834], ["O", 0.0696, 0.2795, 0.3449], ["O", 0.5029, 0.5771, 0.299], ["O", 0.4237, 0.7221, 0.6145], ["O", 0.7776, 0.1307, 0.3888], ["Si", 0.6455, 0.3713, 0.431], ["O", 0.0166, 0.27, 0.2378], ["Ga", 0.0332, 0.9243, 0.378], ["O", 0.2404, 0.2618, 0.421], ["O", 0.525, 0.6411, 0.5464], ["O", 0.7029, 0.6986, 0.3978], ["O", 0.3377, 0.7015, 0.5233], ["O", 0.3011, 0.5362, 0.7806], ["Si", 0.9057, 0.6928, 0.8013], ["O", 0.2991, 0.479, 0.6469], ["Si", 0.5409, 0.2031, 0.2668], ["Ga", 0.6612, 0.3847, 0.7965], ["O", 0.5761, 0.6419, 0.8846], ["O", 0.7882, 0.6967, 0.8307], ["H", 0.1703, 0.1738, 0.2438], ["H", 0.5296, 0.1319, 0.1907], ["H", 0.9833, 0.969, 0.2574], ["H", 0.4526, 0.8344, 0.271], ["H", 0.4575, 0.2751, 0.8639], ["H", 0.9726, 0.3907, 0.8781], ["H", 0.525, 0.6879, 0.8833], ["H", 0.308, 0.1516, 0.8692]]}, "structure_after_r2scan": {"lattice_angstrom": [[11.424, 0.0, 0.0], [-5.712, 9.894, 0.0], [0.0, 0.0, 28.576]], "sites_fractional": [["W", 0.0983, 0.5806, 0.0593], ["Se", 0.7668, 0.2486, 0.0018], ["Se", 0.7662, 0.2491, 0.1176], ["W", 0.2619, 0.9118, 0.0592], ["Se", 0.9319, 0.5817, 0.0008], ["Se", 0.9313, 0.5813, 0.1176], ["W", 0.0984, 0.0805, 0.0587], ["Se", 0.7646, 0.7479, 0.0006], ["Se", 0.7641, 0.7477, 0.1176], ["W", 0.2645, 0.4146, 0.059], ["Se", 0.9311, 0.0813, 0.0006], ["Se", 0.9324, 0.0809, 0.1169], ["W", 0.4315, 0.7481, 0.0592], ["Se", 0.0984, 0.4149, 0.0005], ["Se", 0.0991, 0.4149, 0.1181], ["W", 0.4315, 0.2491, 0.0589], ["Se", 0.0974, 0.9133, 0.0003], ["Se", 0.0971, 0.9143, 0.1178], ["W", 0.5981, 0.5808, 0.0589], ["Se", 0.2648, 0.2479, 0.0003], ["Se", 0.2643, 0.2477, 0.1174], ["W", 0.7638, 0.9141, 0.0591], ["Se", 0.4315, 0.5815, 0.0006], ["Se", 0.4315, 0.5811, 0.1175], ["W", 0.5994, 0.081, 0.0592], ["Se", 0.264, 0.7465, 0.0008], ["Se", 0.2645, 0.747, 0.118], ["W", 0.7648, 0.415, 0.0591], ["Se", 0.43, 0.0794, 0.0017], ["Se", 0.4299, 0.0803, 0.1164], ["W", 0.9312, 0.7482, 0.0591], ["Se", 0.5985, 0.4145, 0.0002], ["Se", 0.598, 0.4147, 0.1176], ["W", 0.9332, 0.249, 0.0594], ["Se", 0.5978, 0.9146, 0.0005], ["Se", 0.5978, 0.914, 0.1179], ["O", 0.2026, 0.8315, 0.454], ["O", 0.6282, 0.2973, 0.6342], ["O", 0.403, 0.3073, 0.3466], ["Ga", 0.1433, 0.3509, 0.2825], ["O", 0.7761, 0.084, 0.2066], ["O", 0.0122, 0.8646, 0.5732], ["O", 0.8554, 0.1618, 0.5763], ["O", 0.3669, 0.1306, 0.4144], ["O", 0.7383, 0.9321, 0.441], ["O", 0.9023, 0.3969, 0.8952], ["Ga", 0.6041, 0.1782, 0.7004], ["Ga", 0.0285, 0.5462, 0.5716], ["O", 0.4341, 0.9914, 0.4929], ["O", 0.8503, 0.3976, 0.5694], ["Ga", 0.1906, 0.7717, 0.8606], ["O", 0.8314, 0.0806, 0.291], ["O", 0.0631, 0.6772, 0.6114], ["Si", 0.4706, 0.8392, 0.3712], ["Si", 0.8845, 0.8001, 0.5368], ["O", 0.9931, 0.05, 0.228], ["O", 0.0508, 0.3458, 0.669], ["Ga", 0.9056, 0.2243, 0.7008], ["O", 0.7009, 0.5811, 0.7072], ["O", 0.4214, 0.7726, 0.4221], ["O", 0.3872, 0.1081, 0.2782], ["O", 0.9195, 0.7451, 0.4912], ["Ga", 0.2274, 0.1841, 0.563], ["O", 0.4597, 0.4621, 0.7447], ["Si", 0.7312, 0.858, 0.392], ["O", 0.6603, 0.3247, 0.4798], ["Ga", 0.7552, 0.2399, 0.886], ["O", 0.5433, 0.4386, 0.5777], ["O", 0.9263, 0.7576, 0.7495], ["Si", 0.1756, 0.5313, 0.8068], ["O", 0.3896, 0.9566, 0.5854], ["O", 0.6103, 0.1275, 0.9181], ["Ga", 0.9337, 0.2352, 0.7946], ["Si", 0.0594, 0.4964, 0.4692], ["O", 0.6263, 0.1636, 0.5558], ["O", 0.2161, 0.6328, 0.8508], ["Si", 0.0417, 0.8044, 0.6207], ["O", 0.9554, 0.7509, 0.3881], ["Si", 0.7908, 0.6379, 0.3841], ["O", 0.6438, 0.1089, 0.7521], ["O", 0.8571, 0.5337, 0.7927], ["O", 0.571, 0.6816, 0.7937], ["O", 0.6422, 0.1724, 0.2964], ["Ga", 0.7676, 0.2895, 0.5127], ["Si", 0.4463, 0.6393, 0.6524], ["Ga", 0.2769, 0.0168, 0.4628], ["O", 0.1002, 0.5783, 0.768], ["O", 0.9094, 0.7526, 0.6555], ["O", 0.9493, 0.349, 0.494], ["Ga", 0.3434, 0.8034, 0.4708], ["Si", 0.8174, 0.0962, 0.4395], ["O", 0.4676, 0.6792, 0.7077], ["O", 0.3981, 0.1768, 0.8793], ["O", 0.7629, 0.6732, 0.5658], ["O", 0.5783, 0.3683, 0.2683], ["O", 0.2515, 0.5265, 0.2795], ["O", 0.1078, 0.2137, 0.523], ["Si", 0.4507, 0.5965, 0.7563], ["O", 0.2543, 0.12, 0.508], ["Si", 0.1626, 0.379, 0.63], ["O", 0.1252, 0.0294, 0.3299], ["Si", 0.6081, 0.602, 0.5808], ["Ga", 0.1887, 0.3927, 0.3971], ["O", 0.8811, 0.9564, 0.3675], ["O", 0.5146, 0.3955, 0.4289], ["O", 0.937, 0.1372, 0.7468], ["O", 0.2854, 0.9021, 0.9001], ["Ga", 0.6427, 0.0482, 0.2482], ["O", 0.7322, 0.5652, 0.3356], ["O", 0.8845, 0.3408, 0.7506], ["O", 0.0519, 0.7687, 0.831], ["O", 0.0847, 0.6001, 0.5123], ["O", 0.918, 0.5568, 0.7034], ["O", 0.4333, 0.0694, 0.6872], ["O", 0.4726, 0.3724, 0.6657], ["Si", 0.3724, 0.5925, 0.3173], ["O", 0.7542, 0.1868, 0.6669], ["Ga", 0.1201, 0.1477, 0.4652], ["O", 0.0965, 0.9899, 0.4392], ["O", 0.112, 0.4352, 0.5835], ["Si", 0.8641, 0.6665, 0.7022], ["Si", 0.3837, 0.2757, 0.4035], ["O", 0.9781, 0.1624, 0.4364], ["Si", 0.9055, 0.1264, 0.2392], ["O", 0.6467, 0.2523, 0.8297], ["Si", 0.508, 0.3235, 0.6173], ["O", 0.5812, 0.1713, 0.2159], ["Ga", 0.7649, 0.0119, 0.5379], ["Ga", 0.015, 0.7105, 0.4488], ["Ga", 0.7507, 0.2489, 0.6076], ["O", 0.7532, 0.1179, 0.4875], ["O", 0.4806, 0.9843, 0.3688], ["O", 0.6518, 0.2992, 0.3855], ["O", 0.6221, 0.8633, 0.3592], ["O", 0.6051, 0.3373, 0.7373], ["Ga", 0.2825, 0.1586, 0.3085], ["O", 0.1728, 0.2521, 0.6109], ["Ga", 0.0114, 0.286, 0.5446], ["O", 0.5012, 0.9889, 0.8308], ["O", 0.7738, 0.5373, 0.4262], ["Si", 0.4976, 0.0147, 0.5451], ["O", 0.1748, 0.4673, 0.4512], ["O", 0.5896, 0.4726, 0.8317], ["Si", 0.9465, 0.5011, 0.751], ["O", 0.2309, 0.2512, 0.2661], ["O", 0.8442, 0.9157, 0.5282], ["Si", 0.4633, 0.7502, 0.5598], ["O", 0.577, 0.9172, 0.5499], ["O", 0.0738, 0.3772, 0.8239], ["O", 0.5027, 0.8844, 0.2443], ["Ga", 0.3406, 0.0228, 0.6346], ["O", 0.1649, 0.9276, 0.6465], ["O", 0.3337, 0.511, 0.3661], ["O", 0.3862, 0.7407, 0.3281], ["O", 0.5795, 0.635, 0.6339], ["O", 0.7803, 0.1401, 0.833], ["Si", 0.5599, 0.439, 0.7116], ["Si", 0.633, 0.1086, 0.8067], ["Ga", 0.5606, 0.4725, 0.3124], ["Ga", 0.9137, 0.1296, 0.3475], ["O", 0.3722, 0.1869, 0.5994], ["Ga", 0.6278, 0.1457, 0.362], ["O", 0.008, 0.5549, 0.4284], ["Si", 0.6339, 0.6318, 0.8354], ["Ga", 0.4537, 0.0324, 0.8872], ["O", 0.0731, 0.2906, 0.3454], ["O", 0.506, 0.5909, 0.299], ["O", 0.4331, 0.7419, 0.616], ["O", 0.7851, 0.1445, 0.3883], ["Si", 0.6514, 0.3833, 0.4304], ["O", 0.0123, 0.285, 0.2391], ["Ga", 0.037, 0.9387, 0.3797], ["O", 0.2466, 0.2761, 0.4218], ["O", 0.532, 0.6596, 0.5476], ["O", 0.7093, 0.7124, 0.4013], ["O", 0.3458, 0.7208, 0.5247], ["O", 0.3075, 0.5472, 0.7809], ["Si", 0.9148, 0.7053, 0.8028], ["O", 0.3082, 0.4973, 0.6473], ["Si", 0.5414, 0.2152, 0.2669], ["Ga", 0.6658, 0.3965, 0.7981], ["O", 0.5896, 0.6598, 0.8859], ["O", 0.7984, 0.7141, 0.831], ["H", 0.166, 0.1824, 0.2446], ["H", 0.5126, 0.1321, 0.1916], ["H", 0.9597, 0.9603, 0.2401], ["H", 0.4472, 0.8479, 0.272], ["H", 0.464, 0.2719, 0.8746], ["H", 0.9791, 0.4024, 0.8786], ["H", 0.5464, 0.7134, 0.8872], ["H", 0.334, 0.1709, 0.9028]]}, "definitions": "The barrier for holes is the channel's valence edge less the insulator's, and that for electrons is the insulator's conduction edge less the channel's. By our own rule, the glass's valence edge passes over one filled level for every 20 anions, which in oxides usually puts it 0.2 to 0.7 eV under the highest, and with nitrogen can put it further. Its conduction edge passes over up to as many empty levels that are spread over fewer than ten atoms.", "run_times": ["r²SCAN and HSE06 on the channel in our DFT code, 2 runs (3 to 12 atoms): 24 to 45 s each on 16 vCPUs (AMD EPYC, Intel Xeon).", "melt, quench and vibrations of the glass with PET-MAD, 6 runs (121 atoms): 2,472 to 2,570 s each on 4 vCPUs (AMD EPYC).", "r²SCAN relaxation of the glass in our DFT code, 6 runs (121 atoms): 271 to 536 s each on 16 vCPUs (AMD EPYC, Intel Xeon).", "levels of the glass in our DFT code, once with HSE06 and twice with dielectric-dependent PBE0, 6 runs (121 atoms): 306 to 722 s each on 16 vCPUs (AMD EPYC).", "melt and quench of the film with PET-MAD, 16 runs (155 atoms): 1,133 to 2,859 s each on 4 vCPUs (AMD EPYC, Intel Xeon).", "relaxation of the sheet on the film with PET-MAD and D3, 16 runs (191 atoms): 289 to 915 s each on 4 vCPUs (AMD EPYC, Intel Xeon).", "r²SCAN+rVV10 relaxation of the stack in our DFT code, 16 runs (191 atoms): 80 to 355 s each on 16 vCPUs (AMD EPYC, Intel Xeon)."]}